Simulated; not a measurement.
{"formula": "Tm2O3", "space_group": "Ia-3", "property": "dielectric response", "method": {"name": "r²SCAN perturbation theory, at 0 K", "program": "our DFT code", "known_error": "In our tests against measurements, in r²SCAN, electronic permittivities of main-group and closed-shell compounds were typically 4% too high (65 crystals), and static ones under 20 were 4% off (85, mostly measured at room temperature); in oxides with 4f in the core, three electronic ones were within 7% and four static ones under 30 were 1 to 22% off."}, "notes": ["The indices and the reflectance, at normal incidence, hold well below the gap and above the vibrations, and the polarisability is by Clausius and Mossotti's relation.", "Tensors have x along a and y in the plane of a and b, and a Born tensor is that of the atom at its site's listed position, with a row for each direction of the field. An element's sites are numbered in the structure's order.", "The listed frequencies are harmonic, at Γ and transverse, with each degenerate set given once. Stability away from Γ wasn't calculated.", "The remaining notes are on the crystal's structure and ground state.", "Tm is calculated as trivalent, with its 4f electrons held in the core, so their moment and levels are left out. Its PAW file is pslibrary's, regenerated with an added f projector that was set by agreement with VASP.", "Tm's empty 4f level may really lie below the conduction band, and narrow the gap.", "The gap in r²SCAN is usually too narrow, unless a real 4f level lies inside it."], "caution": "The crystal's structure or ground state is in some doubt; see the notes after the results.", "structure": {"cell": {"a": 10.385}, "sites": [["Tm", "8a", 0, 0, 0], ["Tm", "24d", 0.2833, 0, 0.25], ["O", "48e", 0.0979, 0.1412, 0.6299]], "relaxed_in": "r²SCAN", "starting_structure": "a measured one from the Crystallography Open Database"}, "values": {"static_permittivity": 12.2, "electronic_permittivity": 3.71, "ionic_permittivity": 8.49, "refractive_index": 1.93, "principal_refractive_indices": [1.927, 1.927, 1.927], "birefringence": 0.0, "reflectance_below_the_gap": 0.1, "electronic_polarisability_Å3_per_formula_unit": 7.93, "static_permittivity_tensor": [[12.2, 0, 0], [0, 12.2, 0], [0, 0, 12.2]], "electronic_permittivity_tensor": [[3.71, 0, 0], [0, 3.71, 0], [0, 0, 3.71]], "born_charges_e": [{"site": "Tm1", "mean": 3.74, "tensor": [[3.74, -0.46, -0.42], [-0.42, 3.74, -0.46], [-0.46, -0.42, 3.74]]}, {"site": "Tm2", "mean": 3.58, "tensor": [[3.43, 0, 0], [0, 3.48, 0.34], [0, 0.39, 3.83]]}, {"site": "O", "mean": -2.41, "tensor": [[-2.32, 0.02, 0.21], [0.06, -2.26, -0.27], [0.16, -0.15, -2.66]]}], "infrared_active_frequencies_cm-1": [92, 118, 128, 135, 148, 185, 224, 292, 323, 338, 367, 374, 430, 479, 508, 574], "permittivity_that_each_adds": [0.03, 0.0, 0.02, 0.1, 0.01, 0.02, 0.0, 4.56, 0.84, 0.86, 0.03, 1.83, 0.04, 0.04, 0.0, 0.1], "other_optical_frequencies_cm-1": [85, 100, 100, 105, 122, 139, 149, 178, 180, 183, 185, 319, 329, 337, 347, 365, 371, 377, 395, 401, 406, 416, 445, 454, 458, 492, 530, 548, 590, 596, 605, 615], "highest_polar_longitudinal_frequency_cm-1": 622}, "measured": ["The measured highest Raman-active phonon that isn't an LO mode is 604 cm⁻¹, by Raman scattering (quoted by Abrashev et al., Journal of Applied Physics, 2014).", "A measured frequency includes anharmonicity, which a harmonic one leaves out, and a mode that the measurement doesn't see can lie higher.", "Measured: refractive index 1.95.", "Measured: refractive index 1.951 (C, at 589 nm).", "Measured: static permittivity 12.6 (293 K, at 0.5 to 1.5 MHz).", "Measured: static permittivity 12.6 (cubic, bulk value).", "Measured: static permittivity 12.6 (polycrystal, 298 K)."], "ground_state": {"method": "r²SCAN", "program": "our DFT code", "energy_above_hull_meV_per_atom": 0, "magnetic_order_without_4f_moments": "none"}, "notes_on_the_results": {"notes": ["Of the 8.49 that the ions add to the mean permittivity, 4.56 comes from the vibration at 292 cm⁻¹ (kinetic energy 90% O), 1.83 from that at 374 cm⁻¹ (95% O) and 0.86 from that at 338 cm⁻¹ (96% O). The polar vibrations' mean frequency, weighted by what each adds and taken over inverse squares, is 307 cm⁻¹. That leaves out those under 135 cm⁻¹, which together add only 0.05.", "The lowest optical vibration's kinetic energy is 96% Tm, and the highest one's 98% O.", "The structure's symmetry forbids piezoelectricity.", "The remaining notes are on the crystal's structure and ground state.", "Learned potentials relaxed some other structures of this formula and put them higher, and DFT didn't calculate them, so one may still be lower."]}, "run_times": {"this_property": ["Our DFT code, r²SCAN DFPT Γ-point phonons, permittivity and Born charges with their ground state (40 atoms, 3×3×3 k-mesh): 9.1 min on 16 vCPUs (AMD EPYC)."]}}